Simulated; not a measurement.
{"title": "Ge in place of Si, by its depth in Si(001)-2×1, with its top two layers of Ge", "sort": "surface segregation", "process": "epitaxy on Si from the vapour, or its doping, pretreatment or contamination", "equation": "Ge (deep) + Si (shallow) → Ge (shallow) + Si (deep)", "surface": "Si(001)-2×1, with its top two layers of Ge: rows of dimers, eight to a cell. It is clean.", "series": [{"series": "surface segregation, as the top layers change (dopant: Ge; crystal: Si; face: (001)-2×1; cover: none)", "what_changes": "the top layers", "here": "with its top two layers of Ge, where the dopant replaces only Si, whose outermost layer is the buried third one"}, {"series": "surface segregation, as the dopant changes (crystal: Si; face: (001)-2×1; cover: none; top layers: with its top two layers of Ge; where the dopant replaces only Si, whose outermost layer is the buried third one)", "what_changes": "the dopant", "here": "Ge"}], "method": {"slab": "The slab has 14 atomic layers, and was built at the bulk's r²SCAN+rVV10 lattice constants. Its lowest two layers are held, as is the underside's ending of H. The top's reconstruction and cover were chosen, and weren't tested against others. The dopant was relaxed from the lattice's sites. No other form, such as an interstitial, was searched for. For this record DFT relaxed all but the 64 held atoms of the slab's 256 (Ge₃₃Si₁₉₁H₃₂), in a periodic cell of 15.37 by 15.37 Å at 90° (2.36 nm²) that is 32.5 Å high.", "dft": "Plane-wave PAW DFT in our DFT code, with a cutoff of 510 eV (around which the plane waves fade out), the single k-point (0.25, 0.25), Gaussian smearing of 0.02 eV and a dipole correction. Structures were converged on r²SCAN+rVV10's own forces, to 0.03 eV/Å unless a doubt says otherwise, by our optimiser, in which a learned potential only chooses the next point. Each energy is then a single point with a search for lower electronic states, magnetic ones included. The values in HSE06-D3(BJ), rev-vdW-DF2 and RPBE are such single points on r²SCAN+rVV10's structures, and not those methods' own minima or saddles. RPBE has no dispersion term, so can put a state that dispersion binds, as it does a large adsorbed molecule, far too high.", "search": "Each slab was relaxed by DFT from the built lattice, with no search for rebuilt forms, so a lower form may exist."}, "known_errors": ["This sort of step missed our check against measurements. Against 6 measured segregation enthalpies on Si(001) and Ge(001), r²SCAN+rVV10 was off by 0.29 eV on average (53% of their mean size), and too low in 4. On the same structures the error was 0.30 eV (53%) in HSE06-D3(BJ), 0.26 eV (47%) in rev-vdW-DF2, 0.28 eV (51%) in RPBE. Of 9 differences over 0.3 eV between those cases, r²SCAN+rVV10 had the right sign in 8, and was off by 0.39 eV (72%) on average. The references are all one laboratory's, from growth that may not have reached equilibrium, and no compound was checked.", "On our structures, mostly of non-metals, VASP's single points repeated 133 of r²SCAN+rVV10's barriers to 0.008 eV on average (1% of their mean size), and 159 reaction energies to 0.012 eV (1%). A finer k-mesh moved such values by under 0.01 eV on average (under 1%), and by 0.17 eV at most.", "Segregation energies can depend more on the k-mesh than that average, where the dopant gives a carrier. A dopant can also give its carrier to the surface's own states, and its energy then needn't have levelled off by the deep reference's layer.", "Energies are electronic ones, extrapolated to no smearing, with no zero-point, thermal or entropy terms and no spin–orbit coupling. They hold for this slab and coverage, and the slab's size wasn't varied for this case."], "values": [{"quantity": "segregation energy to the third atomic layer (between the dimer rows)", "definition": "The neutral slab's energy with the Ge atom there, less that with it in the ninth atomic layer, so it's negative where the shallower site is favoured. There is one Ge atom to 236 Å² of the face, so neither state is the dilute bulk's.", "eV": {"r²SCAN+rVV10": -0.03, "HSE06-D3(BJ)": -0.03, "rev-vdW-DF2": -0.06, "RPBE": -0.06}, "agreement": "The slab's 3 methods with dispersion agree on the sign, and span 0.03 eV."}, {"quantity": "segregation energy to the third atomic layer (under a dimer row)", "definition": "As for the value before, at this site.", "eV": {"r²SCAN+rVV10": -0.02, "HSE06-D3(BJ)": 0.0, "rev-vdW-DF2": -0.05, "RPBE": -0.03}, "agreement": "The slab's 3 methods with dispersion span 0.05 eV."}, {"quantity": "segregation energy to the fourth atomic layer (between the dimer rows)", "definition": "As for the value before, at this site.", "eV": {"r²SCAN+rVV10": -0.03, "HSE06-D3(BJ)": -0.02, "rev-vdW-DF2": -0.03, "RPBE": -0.03}, "agreement": "The slab's 3 methods with dispersion agree on the sign, and span 0.01 eV."}, {"quantity": "segregation energy to the fourth atomic layer (under a dimer row)", "definition": "As for the value before, at this site.", "eV": {"r²SCAN+rVV10": 0.02, "HSE06-D3(BJ)": 0.03, "rev-vdW-DF2": 0.02, "RPBE": 0.02}, "agreement": "The slab's 3 methods with dispersion agree on the sign, and span 0.01 eV."}, {"quantity": "segregation energy to the sixth atomic layer", "definition": "As for the value before, at this site.", "eV": {"r²SCAN+rVV10": 0.0, "HSE06-D3(BJ)": 0.0, "rev-vdW-DF2": 0.0, "RPBE": 0.0}, "agreement": "The slab's 3 methods with dispersion span 0.00 eV."}], "states": {"about": "All of these are r²SCAN+rVV10's, unless a key names another method. An atom's number is its place in the cell, and a bonded neighbour is any atom within about 1.3 times the sum of the covalent radii, which at a saddle can be a mere contact. Bader's charges are left out where their basins were doubtful, and on a slab with covalent bonds between like atoms, where their signs can mislead. Löwdin's are on another scale, and are too positive by the electrons that their orbitals miss, as their mean shows. A slab's gap and edges are those of the whole thin slab at its k-points, surface states and underside included, so they aren't the material's own. Those points omit Γ, so they can overstate even the slab's gap, and serve only to compare states. The dipole is the whole cell's, and is positive where its positive end is on top.", "each": [{"state": "Ge in the third atomic layer (between the dimer rows)", "formula": "Ge₃₃Si₁₉₁H₃₂", "forms_relaxed_by_dft": 2, "bonded_neighbours_Å": {"Ge38": "Si54 2.41, Si58 2.41, Ge23 2.44, Ge22 2.44"}, "loewdin_charges_e": {"Ge38": -0.01, "mean of all atoms": 0.04}, "gap_eV": {"r²SCAN+rVV10": 0.74, "HSE06-D3(BJ)": 1.12}, "band_edges_from_the_vacuum_eV": {"r²SCAN+rVV10": {"highest_filled": -5.03, "lowest_empty": -4.29}, "HSE06-D3(BJ)": {"highest_filled": -5.15, "lowest_empty": -4.03}}, "dipole_e_Å": -0.01, "positions_Å": "Ge22 3.75 5.91 23.40; Ge23 7.78 5.62 23.40; Ge38 5.77 5.77 22.03; Si54 5.74 3.82 20.62; Si58 5.79 7.72 20.62"}, {"state": "Ge in the third atomic layer (under a dimer row)", "formula": "Ge₃₃Si₁₉₁H₃₂", "forms_relaxed_by_dft": 2, "bonded_neighbours_Å": {"Ge39": "Si59 2.38, Si55 2.38, Ge23 2.49, Ge24 2.49"}, "loewdin_charges_e": {"Ge39": -0.03, "mean of all atoms": 0.04}, "gap_eV": {"r²SCAN+rVV10": 0.76, "HSE06-D3(BJ)": 1.14}, "band_edges_from_the_vacuum_eV": {"r²SCAN+rVV10": {"highest_filled": -5.05, "lowest_empty": -4.29}, "HSE06-D3(BJ)": {"highest_filled": -5.16, "lowest_empty": -4.03}}, "dipole_e_Å": -0.02, "positions_Å": "Ge23 7.71 5.62 23.42; Ge24 11.51 5.92 23.42; Ge39 9.61 5.77 21.82; Si55 9.59 3.81 20.46; Si59 9.63 7.72 20.46"}, {"state": "Ge in the fourth atomic layer (between the dimer rows)", "formula": "Ge₃₃Si₁₉₁H₃₂", "forms_relaxed_by_dft": 2, "bonded_neighbours_Å": {"Ge58": "Si75 2.40, Si42 2.40, Si38 2.40, Si74 2.41"}, "loewdin_charges_e": {"Ge58": -0.07, "mean of all atoms": 0.04}, "gap_eV": {"r²SCAN+rVV10": 0.74, "HSE06-D3(BJ)": 1.12}, "band_edges_from_the_vacuum_eV": {"r²SCAN+rVV10": {"highest_filled": -5.03, "lowest_empty": -4.29}, "HSE06-D3(BJ)": {"highest_filled": -5.15, "lowest_empty": -4.04}}, "dipole_e_Å": -0.01, "positions_Å": "Si38 5.77 5.74 22.04; Si42 5.77 9.64 22.04; Ge58 5.79 7.69 20.64; Si74 3.87 7.69 19.19; Si75 7.69 7.69 19.17"}, {"state": "Ge in the fourth atomic layer (under a dimer row)", "formula": "Ge₃₃Si₁₉₁H₃₂", "forms_relaxed_by_dft": 2, "bonded_neighbours_Å": {"Ge59": "Si76 2.37, Si43 2.38, Si75 2.38, Si39 2.38"}, "loewdin_charges_e": {"Ge59": -0.09, "mean of all atoms": 0.04}, "gap_eV": {"r²SCAN+rVV10": 0.75, "HSE06-D3(BJ)": 1.12}, "band_edges_from_the_vacuum_eV": {"r²SCAN+rVV10": {"highest_filled": -5.04, "lowest_empty": -4.3}, "HSE06-D3(BJ)": {"highest_filled": -5.16, "lowest_empty": -4.04}}, "dipole_e_Å": -0.02, "positions_Å": "Si39 9.61 5.74 21.85; Si43 9.61 9.64 21.84; Ge59 9.63 7.69 20.48; Si75 7.64 7.69 19.18; Si76 11.62 7.69 19.18"}, {"state": "Ge in the sixth atomic layer", "formula": "Ge₃₃Si₁₉₁H₃₂", "forms_relaxed_by_dft": 2, "bonded_neighbours_Å": {"Ge87": "Si102 2.38, Si75 2.39, Si71 2.39, Si103 2.39"}, "loewdin_charges_e": {"Ge87": -0.08, "mean of all atoms": 0.04}, "gap_eV": {"r²SCAN+rVV10": 0.74, "HSE06-D3(BJ)": 1.12}, "band_edges_from_the_vacuum_eV": {"r²SCAN+rVV10": {"highest_filled": -5.04, "lowest_empty": -4.3}, "HSE06-D3(BJ)": {"highest_filled": -5.16, "lowest_empty": -4.04}}, "dipole_e_Å": -0.01, "positions_Å": "Si71 7.63 3.82 19.23; Si75 7.67 7.72 19.22; Ge87 7.66 5.76 17.84; Si102 5.74 5.77 16.44; Si103 9.64 5.77 16.49"}, {"state": "Ge in the ninth atomic layer", "formula": "Ge₃₃Si₁₉₁H₃₂", "forms_relaxed_by_dft": 2, "bonded_neighbours_Å": {"Ge139": "Si122 2.39, Si151 2.39, Si155 2.39, Si123 2.39"}, "loewdin_charges_e": {"Ge139": -0.08, "mean of all atoms": 0.04}, "gap_eV": {"r²SCAN+rVV10": 0.74, "HSE06-D3(BJ)": 1.12}, "band_edges_from_the_vacuum_eV": {"r²SCAN+rVV10": {"highest_filled": -5.04, "lowest_empty": -4.3}, "HSE06-D3(BJ)": {"highest_filled": -5.16, "lowest_empty": -4.04}}, "dipole_e_Å": -0.01, "positions_Å": "Si122 5.73 7.69 15.13; Si123 9.63 7.69 15.16; Ge139 7.69 7.69 13.76; Si151 7.69 5.74 12.38; Si155 7.69 9.64 12.38"}]}, "run_times": ["r²SCAN+rVV10 relaxation in our DFT code, with the learned potential PET-MAD choosing the steps, 12 runs (256 atoms): 209 to 372 s each on 16 vCPUs (AMD EPYC, Intel Xeon).", "r²SCAN+rVV10 single point in our DFT code, with a search for lower electronic states, 12 runs (256 atoms): 375 to 635 s each on 16 vCPUs (AMD EPYC, Intel Xeon).", "rev-vdW-DF2 single point in our DFT code, with a search for lower electronic states, 6 runs (256 atoms): 192 to 312 s each on 16 vCPUs (AMD EPYC, Intel Xeon).", "RPBE single point in our DFT code, with a search for lower electronic states, 6 runs (256 atoms): 132 to 325 s each on 16 vCPUs (AMD EPYC, Intel Xeon).", "HSE06-D3(BJ) single point in our DFT code, with a search for lower electronic states, 6 runs (256 atoms): 34 to 41 s each on one H200."]}